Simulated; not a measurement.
{"formula": "Ba2Rh5B4", "space_group": "Fmmm", "property": "orbital make-up of the electronic states", "method": {"name": "r²SCAN, with Löwdin's projections of the states", "program": "our DFT code", "known_error": "In our tests on 61 crystals, our DFT code and VASP agreed within 0.05 eV on a centre and 1 point on a share nine times in ten, but another choice of orbitals often changes a share by 10 to 60% of itself, and typically moves a centre by 0.1 eV, or by 0.3 for an early metal's d and 0.7 for a metal's p."}, "notes": ["Our DFT code projects the states on free atoms' orbitals, made orthogonal by Löwdin's method, and our own script averages over energy, so counts and shares are approximate.", "A shell's centre is the mean energy of the middle 80% of its filled states, over all its element's atoms, and its marks are the means around their 10% and 90% points. Its count includes its share of the bonds, so a formally empty shell has one too.", "Energies are from the Fermi level, and states are counted down to −12 eV, or −17 for Ba 5p and B 2p. A shell may have gaps between its marks, so its centre is a mean and needn't be a level. Weight in a distant band can pull a mark far out, and the centre too.", "Densities of states are of both spins, and are converged to about 5%, except beside narrow peaks and in dips. Those at the Fermi level are averaged over about 0.1 eV, so beside a steep edge they take in its tail.", "The rest of the states lies in shells that aren't named, such as most elements' outer s, or in no orbital, as between the atoms. Most metals' empty p shells aren't projected on, so their neighbours' counts and shares take in part of that weight.", "The empty d shell of Ba is projected on for the shares, and not for the counts.", "The d shell of Ba is wide enough to take in part of the neighbours' states, so its weight at the Fermi level can be too high.", "These states are calculated without spin–orbit coupling, which would split Ba 5p."], "values": {"filled_shells": {"Ba 5p": {"electrons_per_atom": 5.9, "centre_eV": -13.09, "lower_mark_eV": -14.0, "upper_mark_eV": -10.8}, "Rh 4d": {"electrons_per_atom": 8.3, "centre_eV": -2.93, "lower_mark_eV": -5.7, "upper_mark_eV": -1.2}, "B 2p": {"electrons_per_atom": 2.4, "centre_eV": -3.57, "lower_mark_eV": -6.3, "upper_mark_eV": -0.6}}, "states_at_the_fermi_level_per_eV_per_atom": 0.44, "mean_states_per_eV_per_atom_in_ranges_from_the_fermi_level": {"−1.5 to 0 eV": 0.57, "−0.3 to 0 eV": 0.42, "0 to 0.3 eV": 0.26, "0 to 1.5 eV": 0.29}, "shares_at_the_fermi_level_percent": {"Rh 4d": 39, "B 2p": 38, "Ba 5d": 11, "the rest": 11}, "states_at_the_fermi_level_per_eV_per_atom_of_its_element": {"Ba 5d": 0.27, "Rh 4d": 0.38, "B 2p": 0.46}}, "structure": {"cell": {"a": 5.618, "b": 10.44, "c": 11.288}, "sites": [["Ba", "8i", 0, 0, 0.3548], ["Rh", "4a", 0, 0, 0], ["Rh", "8e", 0.25, 0.25, 0], ["Rh", "8f", 0.25, 0.25, 0.25], ["B", "16m", 0, 0.1692, 0.1257]], "relaxed_in": "r²SCAN", "starting_structure": "a calculated one, made by putting other elements into a structure from the Materials Project or the Crystallography Open Database and relaxing it with the learned potential PET-OMat"}, "ground_state": {"method": "r²SCAN", "program": "our DFT code", "energy_above_hull_meV_per_atom": 6, "magnetic_order": "none"}, "notes_on_the_results": {"notes": ["Within 1.5 eV of the Fermi level the density of states, per eV and atom and averaged over about 0.1 eV, is highest (1.44) at −1.45 eV. Within 1.5 eV of the Fermi level it is lowest (0.062) at +0.35 eV."]}, "run_times": {"this_property": ["Our DFT code, r²SCAN single point with density of states, 2 runs (11 atoms, 8×8×8 k-mesh, 15×15×15 k-mesh for the density of states): 36 to 37 s each on 16 vCPUs (AMD EPYC).", "Of these, the runs added for the analysis of the shells (methods run: r²SCAN) used 9.9 vCPU-minutes.", "Of these, the runs added for the analysis of the Fermi level (methods run: r²SCAN) used 9.6 vCPU-minutes.", "A calculation may also rest on runs that weren't added for it."]}}